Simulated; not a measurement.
{"formula": "MnZn13", "space_group": "C2/m", "property": "altermagnetism and spin splitting", "method": {"name": "r²SCAN", "program": "dft", "known_error": "Its classing of a given order agreed with a second analysis for all 137 antiferromagnets in our tests, so it is as sure as the calculated order and structure."}, "notes": ["The remaining notes are on the crystal's structure and ground state.", "r²SCAN can give a metal moments that are too large, or that the real one lacks, and can choose the wrong order."], "caution": "The crystal's structure or ground state is in some doubt; see the notes after the results.", "values": {"is_altermagnet": false, "largest_spin_moment_within_a_sphere_μB": 2.88}, "structure": {"cell": {"a": 10.573, "b": 7.714, "c": 5.03, "beta": 100.21}, "sites": [["Mn", "2a", 0, 0, 0], ["Zn", "2c", 0, 0, 0.5], ["Zn", "4i", 0.2286, 0, 0.8788], ["Zn", "4i", 0.3853, 0, 0.5567], ["Zn", "8j", 0.0759, 0.2859, 0.8042], ["Zn", "8j", 0.176, 0.1852, 0.2996]], "relaxed_in": "r²SCAN", "starting_structure": "a calculated one from the Materials Project"}, "ground_state": {"method": "r²SCAN", "program": "dft", "energy_above_hull_meV_per_atom": 11, "magnetic_order": "antiferromagnetic"}, "notes_on_the_results": {"notes": ["In the calculated order, spins are opposed in all of the Mn–Mn pairs at 5.03 Å and in all at 6.54 Å. The real crystal's pattern can be another.", "It isn't an altermagnet, since a translation takes one spin's atoms to the other's, which makes the two spins' bands the same at every k-point. None of the orders that were searched is one.", "The remaining notes are on the crystal's structure and ground state.", "Learned potentials relaxed some other structures of this formula and put them higher, and DFT didn't calculate them, so one may still be lower."]}}